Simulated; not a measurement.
{"formula": "BaMnAm2S5", "space_group": "I4/mcm", "property": "band gap", "method": {"name": "HSE06, without phonons or spin–orbit coupling", "program": "our DFT code", "known_error": "We have no test on such magnets, and in our tests on four magnetic dioxides of actinides HSE06 missed the measured gap by 0.3 eV on average."}, "notes": ["The least direct gap is taken within one spin.", "With americium this gap may depend on the code: in our one test, of its diiodide, VASP's was 0.4 eV narrower than our DFT code's.", "HSE06 can hold up moments and open a false gap in a compound that is really a metal, as many with one d electron or a mixed valence are.", "HSE06 with spin–orbit coupling isn't set up here for magnets.", "Spin–orbit coupling, which is left out, splits a partly filled f shell, and may change this gap markedly.", "Coordinates of k are in the reciprocal axes of the conventional cell.", "The remaining notes are on the crystal's structure and ground state.", "Nearly all the compounds of Am from which the hull is built are copies of like elements' compounds, so a missing competing phase is likelier than usual.", "A partly filled 5f shell has several states in r²SCAN, and a calculation can end in one that is up to 0.1 eV per atom above the lowest, with another gap and another ranking of the magnetic orders. In our tests against measurement, r²SCAN bound trivalent americium too weakly, by about 0.8 eV for each Am atom, and tetravalent by 0.4. So it can make americium divalent where it really isn't.", "The ground state's moments on americium are the spins alone, without the orbital moments that spin–orbit coupling brings. In trivalent americium, the usual kind, the orbital moment cancels the spin, so americium may really have no moment.", "r²SCAN puts the filled 5f levels of americium too high and the empty ones too low, which can close a gap, and then makes its magnetic order unreliable.", "Without a U, r²SCAN can turn an insulating sulfide or selenide with moments into a metal, as r²SCAN did GaV₄S₈ in our tests, though most such metals had no gap in HSE06 either.", "r²SCAN can give a metal moments that are too large, or that the real one lacks, and can choose the wrong order."], "caution": "Some of these results are doubtful; see the notes after them.", "structure": {"cell": {"a": 7.826, "c": 13.731}, "sites": [["Ba", "4a", 0, 0, 0.25], ["Mn", "4b", 0, 0.5, 0.25], ["Am", "8h", 0.1633, 0.6633, 0], ["S", "4c", 0, 0, 0], ["S", "16l", 0.151, 0.651, 0.3652]], "relaxed_in": "r²SCAN", "starting_structure": "a guess, made by putting other elements into another crystal's structure, with its cell estimated from like compounds, by learned potentials and a fit to DFT's volumes"}, "values": {"band_gap_eV": 0.88, "gap_type": "indirect", "valence_top_at": "Γ", "conduction_bottom_at": "zone-boundary point k = (0, 0, 1)", "least_direct_gap_eV": 0.98, "least_direct_gap_at": "Γ", "band_gap_with_spin_orbit_eV": null}, "ground_state": {"method": "r²SCAN", "program": "our DFT code", "energy_above_hull_meV_per_atom": 26, "band_gap_eV": 0.0, "band_gap_with_spin_orbit_eV": 0.0, "magnetic_order": "ferromagnetic"}, "notes_on_the_results": {"notes": ["Both edges belong to the majority spin.", "HSE06's state is the lower of two that were found with the d or f orbitals filled differently, by 9 meV per atom.", "The structure was relaxed as a metal's, since r²SCAN leaves it no gap."]}, "run_times": {"this_property": ["Our DFT code, HSE06 single point with band energies (18 atoms, 32 k-points, bands at 8 k-points, spin-polarised): 22 min on 16 vCPUs (Intel Xeon).", "Our DFT code, HSE06 single point with band energies, 2 runs (18 atoms, 32 k-points, bands at 8 k-points, spin-polarised): 6.7 to 7.7 min each on 32 vCPUs (Intel Xeon).", "Our DFT code, PBEsol+U single point, 2 runs (18 atoms, 2×2×2 k-mesh, spin-polarised): 28 s to 3.8 min each on 4 vCPUs (Intel Xeon).", "Our DFT code, PBEsol+U search for the lowest filling of the orbitals (18 atoms, 2×2×2 k-mesh, spin-polarised, light settings): 11 min on 4 vCPUs (Intel Xeon).", "Together these used 15 vCPU-hours."]}}